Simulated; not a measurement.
{"formula": "Ag3SnF7", "space_group": "Cm", "property": "relaxed structure and formation energy", "method": {"name": "r²SCAN", "program": "dft", "known_error": "On oxides and halides in our tests, it missed measured formation enthalpies by 0.07 eV per atom and volumes by 1% on average. Its competing phases and elements may have used any of our builds. Put on one zero, their energies agreed within 0.13 meV per atom in nine of ten, but about one magnetic run in fifty ended in another state."}, "notes": ["The values with spin–orbit coupling rest on a further run, with no atom moved. All the others leave it out.", "The hull is built from a list of measured and predicted phases of these elements, in the same method. Most of those were relaxed by a learned potential and then loosely by DFT, which in a few left the potential's cell as it was.", "In our tests the cohesive energies of 22 transition metals missed by 0.4 eV per atom on average, and a compound carries its elements' errors in proportion.", "A label such as Ag1 counts that element's sites, in the structure's order.", "The formation energy is relative to fcc Ag, grey Sn and F₂ molecules.", "Our list of phases has no other structure of this formula, so none was compared.", "r²SCAN puts Cu's and Ag's filled d levels too high, so such a compound's gap is typically 1 to 2 eV too narrow, and can close.", "With spin–orbit coupling a gap in r²SCAN is usually too narrow, so it needn't be nearer the real one than the gap without."], "caution": "Some of these results are doubtful; see the notes after them.", "values": {"formation_energy_eV_per_atom": -1.872, "energy_above_hull_meV_per_atom": 30, "cohesive_energy_eV_per_atom": 3.51, "band_gap_eV": 1.41, "gap_is_direct": false, "least_direct_gap_eV": 1.47, "density_g_per_cm3": 6.08, "volume_Å3_per_atom": 14.28, "magnetic_order": "none", "formation_energy_with_spin_orbit_eV_per_atom": -1.867, "band_gap_with_spin_orbit_eV": 1.31, "least_direct_gap_with_spin_orbit_eV": 1.39, "dimensions_of_bonding": 3, "is_polar": true, "nearest_neighbours_Å": {"Sn–F": 1.97, "Ag–F": 2.34}, "neighbours": {"Ag1": "5 F at 2.41 to 2.48 Å and 2 Ag at 3.01 Å [2 more F at 2.97 Å]", "Ag2": "7 F at 2.34 to 2.70 Å and 1 Ag at 3.01 Å", "Sn": "7 F at 1.97 to 2.10 Å [SnF₇ pentagonal bipyramid]", "F1, F3 and F5": "1 Sn at 1.98 to 2.10 Å and 3 Ag at 2.40 to 2.68 Å", "F2": "1 Sn at 1.97 Å and 3 Ag (1 at 2.44 and 2 at 2.70 Å)", "F4": "1 Sn at 2.06 Å and 2 Ag at 2.34 and 2.45 Å"}, "shortest_distances_of_other_pairs_Å": {"Ag–Sn": 3.55}, "lowest_mixture_of_other_formulas": [{"formula": "Ag2SnF6", "space_group": "C2/m", "share_of_atoms": 0.818, "formation_energy_eV_per_atom": -2.068, "structure_is_from": "our own calculations"}, {"formula": "AgF", "space_group": "P6_3/mmc", "share_of_atoms": 0.182, "formation_energy_eV_per_atom": -1.159, "structure_is_from": "our own calculations"}], "energy_above_that_mixture_meV_per_atom": 30}, "structure": {"cell": {"a": 7.939, "b": 7.881, "c": 5.92, "beta": 121.99}, "sites": [["Ag", "2a", 0, 0, 0], ["Ag", "4b", 0.0093, 0.2472, 0.3947], ["Sn", "2a", 0.4781, 0, 0.8682], ["F", "2a", 0.2142, 0, 0.4928], ["F", "2a", 0.3209, 0, 0.038], ["F", "2a", 0.637, 0, 0.6998], ["F", "4b", 0.178, 0.3436, 0.1707], ["F", "4b", 0.4046, 0.2462, 0.734]], "relaxed_in": "r²SCAN", "before_relaxation": {"source": "a calculated one from the Alexandria database", "space_group": "Cm", "cell": {"a": 8.165, "b": 7.991, "c": 6.14, "beta": 122.63}, "sites": [["Ag", "2a", 0, 0, 0], ["Ag", "4b", 0.0024, 0.2508, 0.3996], ["Sn", "2a", 0.4731, 0, 0.8778], ["F", "2a", 0.1964, 0, 0.5212], ["F", "2a", 0.3207, 0, 0.0496], ["F", "2a", 0.637, 0, 0.7223], ["F", "4b", 0.1676, 0.3419, 0.1807], ["F", "4b", 0.4078, 0.2449, 0.7352]]}}, "notes_on_the_results": {"notes": ["DFT reaches this structure both by itself and after a learned potential has taken the relaxation's first steps. Its relaxation looked for no distortion of lower symmetry, except any that an order of spins or orbitals brings. A separate calculation of its harmonic phonons, in the same method, gave an imaginary mode. That may mean that the crystal would distort at 0 K. These values are for the structure as given.", "Through its 5 F, Ag1 shares edges with 2 Ag, and corners with 6 Ag (Ag–F–Ag 76 to 112°) and 5 Sn. Through its 7 F, Ag2 shares edges with 4 Ag and 3 Sn, and corners with 4 Ag and 1 Sn. Through its 7 F, Sn shares edges with 6 Ag, and corners with 7 Ag.", "The AgF in the mixture lies 20 meV per atom below a measured form, which is in space group Fm-3m (COD 9008598).", "The relaxed crystal is itself among the listed phases, one from Alexandria.", "No moments survive from a start with parallel spins.", "The band gap is indirect, from the zone-boundary point k = (1, 0, −0.5) to Γ. The least direct gap lies at Γ. Here k is in the reciprocal axes of the conventional cell."]}, "run_times": {"relaxation_and_ground_state": ["The learned potential PET-MAD, first guess at the structure, which DFT may not use (11 atoms): 10 s on 4 vCPUs (Intel Xeon).", "r²SCAN single point, 4 runs (11 atoms): from 7 s (36 k-points) to 39 s (252 k-points) on 4 vCPUs (AMD EPYC), summing to 84 s.", "r²SCAN relaxation, 2 runs (11 atoms): 14 s (36 k-points, 6 steps) and 20 s (60 k-points, 7 steps) on 4 vCPUs (AMD EPYC).", "r²SCAN single point with band energies (11 atoms, 60 k-points, bands at 126 k-points): 10 s on 16 vCPUs (AMD EPYC).", "r²SCAN single point with band energies (11 atoms, 60 k-points, bands at 20 k-points): 11 s on 4 vCPUs (AMD EPYC).", "r²SCAN+SOC single point with band energies, 2 runs (11 atoms, 36 k-points): 11 s (bands at 11 k-points) and 12 s (with a search for the band edges over many further k-points) on 16 vCPUs (AMD EPYC).", "Together these used 18 vCPU-minutes."]}}